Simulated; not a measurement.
{"formula": "La2Y3Si4", "space_group": "P2_1/c", "property": "Bader charges", "method": {"name": "r²SCAN, with Bader's analysis of the density", "program": "our DFT code", "known_error": "In our tests on over 100 crystals, our DFT code's and VASP's mean charges of an element differed by 0.01 e in the median, and by about 0.3 e at most, in perchlorates, where our DFT code's match a calculation with all the electrons."}, "notes": ["Sites are numbered by element in the order of the structure's list, and are given only where an element's atoms differ by 0.05 e or more.", "A Bader charge is not an oxidation state: in a salt it's usually smaller, and in an alloy it also counts how the atoms share the space.", "Our own script averages the atoms' charges, and gives any maximum of the density on a bond between two like atoms of a non-metal or metalloid to those atoms.", "Electrons between the atoms, as in an electride, count as an atom's unless the density has a maximum there."], "caution": "The crystal's structure or ground state is in some doubt; see the notes after the results.", "structure": {"cell": {"a": 7.834, "b": 7.899, "c": 7.604, "beta": 106.78}, "sites": [["La", "4e", 0.302, 0.1761, 0.4176], ["Y", "2a", 0, 0, 0], ["Y", "4e", 0.2542, 0.6791, 0.2448], ["Si", "4e", 0.0054, 0.1201, 0.6255], ["Si", "4e", 0.4215, 0.5306, 0.6185]], "relaxed_in": "r²SCAN", "starting_structure": "a calculated one from the Alexandria database"}, "values": {"mean_charges_e": {"La": 1.33, "Y": 1.53, "Si": -1.81}, "charges_of_unlike_sites_e": {"Si1": -1.87, "Si2": -1.75}, "mean_basin_volumes_Å3": {"La": 24.8, "Y": 17.1, "Si": 31.1}}, "ground_state": {"method": "r²SCAN", "program": "our DFT code", "energy_above_hull_meV_per_atom": 0, "magnetic_order": "ferromagnetic", "kind_of_order_is_decided_in_this_method": false}, "notes_on_the_results": {"notes": ["The remaining notes are on the crystal's structure and ground state.", "The magnetic order is undecided, since the lowest states are too close to rank with confidence. DFT often gives a metal weak moments that the real one lacks, so this one's may not be real."]}, "run_times": {"this_property": ["Our DFT code, r²SCAN single point with Bader charges (18 atoms, 192 k-points, spin-polarised): 88 s on 16 vCPUs (AMD EPYC)."]}}